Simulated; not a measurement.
{"property": "hyperfine couplings of a paramagnetic defect, as ESR and ENDOR would see them", "host": "β-Ga₂O₃", "formula": "Ga2O3", "defect": "Li on a site of Ga next to Si on a site of Ga", "symbol": "Li_Ga–Si_Ga", "charge": 0, "spin_S": "1/2", "lies_on": "site 1 of Ga's 2 kinds (4 O at a mean 1.84 Å in the crystal) and site 1 of Ga's 2 kinds (4 O at a mean 1.84 Å in the crystal)", "method": "Every coupling is calculated by DFT, and not measured, in the plane-wave PAW program VASP 6.6.1 (a patched build), with the tensors as in Szász, Hornos, Marsman and Gali (Phys. Rev. B 88, 075202). Each is under its method's name: the screened hybrid HSE06; DD-PBE0, an unscreened hybrid with a share of 1/ε∞ = 0.265 of exact exchange (with ε∞ from r²SCAN in our DFT code); the meta-GGA r²SCAN; or the GGA PBEsol. With less exact exchange a trapped carrier tends to spread further. The cell has 170 sites, on r²SCAN's lattice from our DFT code, with the Γ point alone, a cutoff of 435 eV and the PAW files Ga_d_GW, Li_sv_GW, O and Si_GW. The starting structure and the spin came from an earlier search over sites, shapes and spins, in r²SCAN and HSE06 in our DFT code. HSE06 relaxed it at that spin, aiming at forces under 0.05 eV/Å. Each method was then made self-consistent at that one structure and spin, from HSE06's orbitals. The contact term includes VASP's perturbative term for the core's polarisation at O, which VASP finds with a GGA's potential in every method. It leaves out the frozen core's polarisation at Ga and Si. The calculation is scalar-relativistic, with no spin–orbit coupling, and so has no g shift and no orbital term. It has no vibrations either. Nuclear spins, moments and abundances are from EasySpin's table, after Stone (IAEA INDC(NDS)-0658 and 0650).", "lab_check": "For nuclei other than transition-metal guests' own, the method passed its check against 73 measured couplings of 45 centres: HSE06's median error in a coupling's size was 7%, with 65 within 30%. DD-PBE0's was 7%, r²SCAN's 10% and PBEsol's 19%. HSE06's median error in 16 measured quadrupole couplings' sizes was 8%, and 58 of 71 centres had the point group of their source's model. Signs weren't checked, and many of the measured values were read from abstracts or from others' tables. Another 8 measured centres have no finished calculation.", "known_error": "In tests in HSE06 on a few centres, the largest coupling of the atom with the most spin changed by up to 7% in a cell twice as large (5 centres, in SiC, AlN, Si₃N₄ and HfO₂), by up to 3% with a higher cutoff and finer grids (9 centres), and by under 1% when relaxed further (10). In the first two of those tests, weaker couplings changed by up to 11% and 6%. All of those were at the Γ point. For five more centres in smaller cells of InGaZnO₄, In₂O₃ and ZnO, three of them at a mean-value point, the higher cutoff and finer grids changed none by over 4%. In narrower gaps the spin reaches further, and the errors are larger: for Se⁺ in Si, in PBEsol, 512 sites on a mesh changed the nearest Si's coupling by about 20%, and a weaker one by over a factor of two. Each PAW file was tested on a few small radicals or free ions, against all-electron X2C in PySCF in the same functional, with the coupling's operator by our own code. Each isotope below has VASP's error in a for the worst test with s-like spin, and for the worst with pure p or d spin, whose a comes from polarisation alone, where there was such a test. Those errors are percentages of the all-electron HSE06 value, and a positive one lies on the side away from zero. With p or d spin, much of r²SCAN's and PBEsol's difference from HSE06 in a is this error in the core's treatment, so b and the atoms' spins compare the functionals more fairly. The field gradients weren't tested in that way. Quadrupole couplings of B, Zn, Ga, Ge and In may be somewhat off. Searching 61 defects again, with three times the random moves, found a lower state at 7 of their 183 stable charges (4%).", "definitions": "Couplings are for H = S·A·I, with the state's whole spin S, and include the sign of the isotope's magnetic moment. The isotropic part a is the contact term. The axial part b is half of the dipolar principal value of largest size, so an axial tensor has a + 2b along its axis and a − b across it. At g = 2, 28.0 MHz splits a line by 1 mT. Vzz is the electric field gradient's principal value of largest size, and η is |Vxx − Vyy|/|Vzz|. In the methods other than HSE06, b and Vzz are from the principal values whose axes lie nearest to HSE06's. An atom's spin is the net spin, in electrons, of all the space that is nearer to it than to any other atom, so a vacancy's is shared among its neighbours. The parts by angular momentum are those within its PAW sphere, which misses much of a diffuse orbital and can take in some of a neighbour's. Places are in Å from the defect's middle. They and the axes are in the Cartesian frame of the primitive cell below. A small v is a vacancy.", "notes": ["The quadrupole coupling of Li may be somewhat too large. "], "structure_in_HSE06": {"in_words": "One Li lies on a 4-fold site of Ga, with 4 O at 1.86 to 1.99 Å. One Si lies on a 4-fold site of Ga, with 4 O at 1.60 to 1.67 Å. Those two atoms are 2.89 Å apart.", "atoms_as_element_x_y_z_spin": ["Li -0.07 1.44 0.01 0.00", "Si 0.07 -1.44 -0.01 0.00", "O 0.98 -0.16 0.28 0.00", "O -0.38 -1.47 -1.61 0.00", "O 0.93 -2.85 0.23 0.00", "O -1.19 -1.49 1.09 0.00", "O -0.43 1.59 -1.81 0.02", "O -1.39 1.59 1.38 0.00", "O 0.99 3.08 0.39 0.84"]}, "spin_on_all_atoms_by_element": {"HSE06": {"Ga": -0.02, "Li": 0.0, "O": 1.02, "Si": 0.0}, "DD-PBE0": {"Ga": -0.02, "Li": 0.0, "O": 1.02, "Si": 0.0}, "r²SCAN": {"Ga": -0.02, "Li": -0.01, "O": 1.03, "Si": 0.0}, "PBEsol": {"Ga": -0.02, "Li": 0.0, "O": 1.02, "Si": 0.0}}, "isotopes": {"⁷Li": {"I": "3/2", "γ/2π_MHz/T": 16.548, "Q_barn": -0.04, "natural_abundance_percent": 92.41, "tests_on_radicals": {"with s-like spin": {"all_electron_a_in_HSE06_MHz": 385, "VASP's_error_percent": {"HSE06": -5, "r²SCAN": -7, "PBEsol": -4}}}}, "²⁹Si": {"I": "1/2", "γ/2π_MHz/T": -8.465, "natural_abundance_percent": 4.6832, "tests_on_radicals": {"with s-like spin": {"all_electron_a_in_HSE06_MHz": -416, "VASP's_error_percent": {"HSE06": 1, "r²SCAN": -5, "PBEsol": 2}}, "with pure p spin": {"all_electron_a_in_HSE06_MHz": -145, "VASP's_error_percent": {"HSE06": 3, "r²SCAN": -15, "PBEsol": 8}}, "VASP's_error_in_b_in_HSE06_percent": -1}}, "¹⁷O": {"I": "5/2", "γ/2π_MHz/T": -5.774, "Q_barn": -0.0256, "natural_abundance_percent": 0.038, "tests_on_radicals": {"with s-like spin": {"all_electron_a_in_HSE06_MHz": -275, "VASP's_error_percent": {"HSE06": 3, "r²SCAN": 15, "PBEsol": 6}}, "with pure p spin": {"all_electron_a_in_HSE06_MHz": -58.8, "VASP's_error_percent": {"HSE06": 5, "r²SCAN": 69, "PBEsol": 19}}, "VASP's_error_in_b_in_HSE06_percent": 2}}, "⁶⁹Ga": {"I": "3/2", "γ/2π_MHz/T": 10.248, "Q_barn": 0.171, "natural_abundance_percent": 60.108, "tests_on_radicals": {"with s-like spin": {"all_electron_a_in_HSE06_MHz": 1783, "VASP's_error_percent": {"HSE06": -1, "r²SCAN": -3, "PBEsol": 0}}, "with pure p spin": {"all_electron_a_in_HSE06_MHz": -310, "VASP's_error_percent": {"HSE06": 22, "r²SCAN": 31, "PBEsol": 5}}, "VASP's_error_in_b_in_HSE06_percent": -2}}}, "about_the_shells": "No symmetry was imposed on the runs. The approximate point group has those of the crystal's operations that keep the nearby atoms within 0.07 Å (0.2 Å in a flexible network, if its bonds match), and the main spins and their couplings within 15%, in HSE06 or on a mesh if one was run. Spins and tensors are averaged over it, since the supercell and its k-point often have less symmetry than the defect. Where they split like nuclei by more than that, the group found is too low. A shell is the nuclei of one element that lie about as far from the defect's middle and whose principal values match within about 5% of the largest, by symmetry or by chance. Its values are their mean, and its place, neighbours and axis are those of one of them. Only the defect's own atoms, those with the most spin and the most strongly coupled are given, and none that lies nearly as close to the defect's image in the next cell. The values are for one frozen structure, whose spin can be gathered on fewer atoms than ESR finds. A real centre that hops or tunnels between like distortions shows their average, and one on another of the host's sites may differ.", "approximate_point_group": "C1", "shells": [{"nucleus": "⁷Li", "count": 1, "role": "the defect's own", "place_Å": "-0.07 1.44 0.01", "from_the_nearest_atom_with_the_most_spin_Å": 1.99, "neighbours": "4 O at 1.86 to 1.99 Å", "spin_on_each_atom": {"HSE06": -0.004, "DD-PBE0": -0.004, "r²SCAN": -0.005, "PBEsol": -0.003}, "spin_in_its_sphere_in_HSE06": {"p": -0.001}, "isotropic_a_MHz": {"HSE06": -3.0, "DD-PBE0": -3.03, "PBEsol": -2.46}, "axial_b_MHz": {"HSE06": 2.69, "DD-PBE0": 2.73, "r²SCAN": 2.29, "PBEsol": 1.77}, "principal_values_in_HSE06_MHz": [-6.11, -5.28, 2.38], "axis_of_b_in_HSE06": "0.54 0.82 0.19", "quadrupole_coupling_eQVzz/h_MHz": {"HSE06": 0.21, "DD-PBE0": 0.21, "r²SCAN": 0.19, "PBEsol": 0.16}, "η_in_HSE06": 0.87}, {"nucleus": "²⁹Si", "count": 1, "role": "the defect's own", "place_Å": "0.07 -1.44 -0.01", "from_the_nearest_atom_with_the_most_spin_Å": 4.64, "neighbours": "4 O at 1.60 to 1.67 Å", "spin_on_each_atom": {"HSE06": 0.0, "DD-PBE0": 0.0, "r²SCAN": 0.0, "PBEsol": 0.0}, "isotropic_a_MHz": {"HSE06": 0.08, "DD-PBE0": 0.1, "r²SCAN": 0.12, "PBEsol": 0.11}, "axial_b_MHz": {"HSE06": -0.13, "DD-PBE0": -0.13, "r²SCAN": -0.12, "PBEsol": -0.11}, "principal_values_in_HSE06_MHz": [0.23, 0.2, -0.18], "axis_of_b_in_HSE06": "0.17 0.98 0.05"}, {"nucleus": "¹⁷O", "count": 1, "role": "the one with the most spin in HSE06", "place_Å": "0.99 3.08 0.39", "neighbours": "2 Ga at 1.89 to 2.01 Å and 1 Li at 1.99 Å", "spin_on_each_atom": {"HSE06": 0.837, "DD-PBE0": 0.847, "r²SCAN": 0.743, "PBEsol": 0.605}, "spin_in_its_sphere_in_HSE06": {"s": 0.013, "p": 0.677}, "isotropic_a_MHz": {"HSE06": -58.1, "DD-PBE0": -59.4, "r²SCAN": -98.9, "PBEsol": -29.0}, "core's_part_of_a_in_HSE06_MHz": 109, "axial_b_MHz": {"HSE06": -127, "DD-PBE0": -129, "r²SCAN": -115, "PBEsol": -91.4}, "principal_values_in_HSE06_MHz": [-313, 70.4, 67.9], "axis_of_b_in_HSE06": "-0.22 0.05 0.97", "quadrupole_coupling_eQVzz/h_MHz": {"HSE06": -12.5, "DD-PBE0": -12.8, "r²SCAN": -10.5, "PBEsol": -7.17}, "η_in_HSE06": 0.5}, {"nucleus": "⁶⁹Ga", "count": 1, "place_Å": "-0.03 4.62 -0.01", "from_the_nearest_atom_with_the_most_spin_Å": 1.89, "neighbours": "4 O at 1.81 to 1.89 Å", "spin_on_each_atom": {"HSE06": -0.006, "DD-PBE0": -0.006, "r²SCAN": -0.007, "PBEsol": -0.004}, "spin_in_its_sphere_in_HSE06": {"s": -0.005, "p": -0.01, "d": 0.005}, "isotropic_a_MHz": {"HSE06": -83.1, "DD-PBE0": -82.8, "r²SCAN": -83.5, "PBEsol": -71.8}, "axial_b_MHz": {"HSE06": 1.39, "DD-PBE0": 1.42, "r²SCAN": 1.49, "PBEsol": 1.47}, "principal_values_in_HSE06_MHz": [-85.6, -83.4, -80.3], "axis_of_b_in_HSE06": "-0.23 0.05 0.97", "quadrupole_coupling_eQVzz/h_MHz": {"HSE06": -24.8, "DD-PBE0": -25.0, "r²SCAN": -22.7, "PBEsol": -20.8}, "η_in_HSE06": 0.73}, {"nucleus": "¹⁷O", "count": 1, "place_Å": "0.47 3.12 2.86", "from_the_nearest_atom_with_the_most_spin_Å": 2.53, "neighbours": "3 Ga at 1.85 to 1.99 Å", "spin_on_each_atom": {"HSE06": 0.112, "DD-PBE0": 0.106, "r²SCAN": 0.142, "PBEsol": 0.168}, "spin_in_its_sphere_in_HSE06": {"s": 0.004, "p": 0.101}, "isotropic_a_MHz": {"HSE06": -28.5, "DD-PBE0": -28.7, "r²SCAN": -33.8, "PBEsol": -21.1}, "core's_part_of_a_in_HSE06_MHz": 16.9, "axial_b_MHz": {"HSE06": -20.0, "DD-PBE0": -19.1, "r²SCAN": -24.5, "PBEsol": -27.2}, "principal_values_in_HSE06_MHz": [-68.5, -8.59, -8.5], "axis_of_b_in_HSE06": "-0.23 0.00 0.97", "quadrupole_coupling_eQVzz/h_MHz": {"HSE06": 3.87, "DD-PBE0": 3.97, "r²SCAN": 3.22, "PBEsol": 2.93}, "η_in_HSE06": 0.01}, {"nucleus": "⁶⁹Ga", "count": 1, "place_Å": "2.99 3.08 0.64", "from_the_nearest_atom_with_the_most_spin_Å": 2.01, "neighbours": "6 O at 1.93 to 2.08 Å", "spin_on_each_atom": {"HSE06": -0.006, "DD-PBE0": -0.006, "r²SCAN": -0.007, "PBEsol": -0.005}, "spin_in_its_sphere_in_HSE06": {"s": -0.004, "p": -0.007}, "isotropic_a_MHz": {"HSE06": -58.3, "DD-PBE0": -57.9, "r²SCAN": -58.6, "PBEsol": -55.4}, "axial_b_MHz": {"HSE06": -0.53, "DD-PBE0": -0.55, "r²SCAN": -0.69, "PBEsol": -0.54}, "principal_values_in_HSE06_MHz": [-59.4, -58.2, -57.4], "axis_of_b_in_HSE06": "0.95 -0.18 -0.26", "quadrupole_coupling_eQVzz/h_MHz": {"HSE06": 10.5, "DD-PBE0": 10.5, "r²SCAN": 10.3, "PBEsol": 10.8}, "η_in_HSE06": 0.88}, {"nucleus": "⁶⁹Ga", "count": 1, "place_Å": "1.43 4.63 3.31", "from_the_nearest_atom_with_the_most_spin_Å": 3.34, "neighbours": "4 O at 1.83 to 1.87 Å", "spin_on_each_atom": {"HSE06": -0.002, "DD-PBE0": -0.002, "r²SCAN": -0.002, "PBEsol": -0.001}, "spin_in_its_sphere_in_HSE06": {"s": -0.001, "p": -0.001, "d": 0.001}, "isotropic_a_MHz": {"HSE06": -14.6, "DD-PBE0": -14.0, "r²SCAN": -20.6, "PBEsol": -20.6}, "axial_b_MHz": {"HSE06": 0.48, "DD-PBE0": 0.48, "r²SCAN": 0.59, "PBEsol": 0.65}, "principal_values_in_HSE06_MHz": [-15.2, -15.0, -13.6], "axis_of_b_in_HSE06": "-0.08 0.33 0.94", "quadrupole_coupling_eQVzz/h_MHz": {"HSE06": 16.4, "DD-PBE0": 16.4, "r²SCAN": 16.0, "PBEsol": 16.0}, "η_in_HSE06": 0.85}, {"nucleus": "⁶⁹Ga", "count": 1, "place_Å": "1.42 1.59 3.30", "from_the_nearest_atom_with_the_most_spin_Å": 3.3, "neighbours": "4 O at 1.83 to 1.86 Å", "spin_on_each_atom": {"HSE06": -0.002, "DD-PBE0": -0.002, "r²SCAN": -0.002, "PBEsol": -0.001}, "spin_in_its_sphere_in_HSE06": {"s": -0.001, "p": -0.001, "d": 0.001}, "isotropic_a_MHz": {"HSE06": -14.0, "DD-PBE0": -13.5, "r²SCAN": -19.3, "PBEsol": -19.0}, "axial_b_MHz": {"HSE06": 0.49, "DD-PBE0": 0.49, "r²SCAN": 0.61, "PBEsol": 0.65}, "principal_values_in_HSE06_MHz": [-14.6, -14.4, -13.1], "axis_of_b_in_HSE06": "-0.11 -0.27 0.96", "quadrupole_coupling_eQVzz/h_MHz": {"HSE06": 16.5, "DD-PBE0": 16.5, "r²SCAN": 16.1, "PBEsol": 16.2}, "η_in_HSE06": 0.67}], "agreement_between_methods": {"about": "Each is against HSE06. The overlap is 1 − Σ|s − s′|/Σ(|s| + |s′|) over all atoms, and is 1 where their spins are the same. The counts and the mean are over the shells above that have a principal value of 5 MHz or more in HSE06, and the mean is of the changes' sizes, in the principal value whose axis lies nearest to that of HSE06's largest. DD-PBE0 has nearly HSE06's share of exact exchange in this host, so their agreement is little test.", "DD-PBE0": {"overlap_of_the_atoms'_spins": 0.99, "shells_with_the_same_sign_of_a": "7 of 7", "same_strongest_shell": true, "mean_change_in_the_largest_principal_value_percent": 2}, "r²SCAN": {"overlap_of_the_atoms'_spins": 0.91, "shells_with_the_same_sign_of_a": "6 of 6", "same_strongest_shell": true, "mean_change_in_the_largest_principal_value_percent": 18}, "PBEsol": {"overlap_of_the_atoms'_spins": 0.78, "shells_with_the_same_sign_of_a": "7 of 7", "same_strongest_shell": true, "mean_change_in_the_largest_principal_value_percent": 23}}, "host_crystal": {"space_group": "C2/m", "primitive_cell_Å": ["0.0000 3.0398 0.0000", "-1.3888 0.0000 5.6410", "6.1283 -1.5199 0.0022"], "supercell_matrix": [[-2, -2, -1], [-4, 1, 0], [1, -1, -2]], "nearest_image_Å": 12.6}, "run_times": ["a rough start in PBEsol or PBEsol+U, an HSE06 relaxation, and the couplings in HSE06 and then in the three other methods, in VASP (170 atoms): 8,393 s on 32 vCPUs (AMD EPYC)."]}